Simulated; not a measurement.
{"formula": "Cs2SnS3", "space_group": "C2/m", "property": "lattice thermal conductivity", "of": {"temperature_K": 300}, "method": {"name": "the phonons' Boltzmann equation with three-phonon, four-phonon and isotope scattering, and wave-like tunnelling between branches, on forces from r²SCAN+rVV10", "program": "The DFT code, phono3py 4.13 and FourPhonon 1.3, with our own scripts for the force constants", "known_error": "In our test of r²SCAN near 300 K on 7 crystals with such strongly damped phonons, it was typically a factor of 1.4 from the measured value, and mostly too low."}, "notes": ["The crystal is taken as perfectly ordered, and any mixing of its elements on one kind of site, as in a solid solution, would usually lower the conductivity, and greatly if their masses differ widely.", "The conductivity is a mean over directions, for the perfect lattice as it is at 0 K, whether or not that survives to this temperature.", "The force constants were fitted to the forces in 118 randomly displaced supercells, with Born charges found by perturbation theory with r²SCAN.", "The strongest bonds set the cubic forces' share, which says little of a loosely held atom.", "The carriers' medians are weighted by the heat that each mode carries, and that of the free path needn't be the product of the other two. These medians follow whichever modes still carry the heat, so more scattering can raise them.", "Branches are counted from the lowest at each wavevector.", "The phonons' mesh has 770 wavevectors, and a listed mode's share of the heat is that of all its equivalent wavevectors together. The modes nearest Γ also stand for the longer waves that the mesh misses, so their shares, and those of the lowest frequencies, depend on the mesh. The four-phonon rates are sampled at random, so the lifetime and share of a mode that is scattered mostly that way can be far off.", "Tunnelling between branches is in the conductivity, and is left out of the shares of the heat and of the medians.", "An element's sites are numbered in the order in which the structure lists them.", "Wavevectors q are in the reciprocal axes of the conventional cell.", "The values leave out spin–orbit coupling.", "The remaining notes are on the crystal's structure and ground state.", "The gap in r²SCAN+rVV10 is typically 20 to 30% too narrow, by our tests."], "caution": "Some of these results are doubtful; see the notes after them.", "values": {"conductivity_W_per_m_K": 0.5, "conductivity_by_axis_W_per_m_K": {"a": 0.41, "b": 0.62, "c": 0.4}, "principal_conductivities_W_per_m_K": [0.37, 0.52, 0.62], "isotopically_pure_conductivity_W_per_m_K": 0.51, "conductivity_in_100_nm_grains_W_per_m_K": 0.46, "conductivity_by_axis_within_one_100_nm_grain_W_per_m_K": {"a": 0.37, "b": 0.56, "c": 0.36}, "frequency_below_which_heat_is_carried_in_100_nm_grains_cm-1": {"50%": 26, "90%": 76}, "percent_of_heat_by_the_lowest_three_branches_in_100_nm_grains": 62, "lattice_thermal_diffusivity_mm2_per_s": 0.46, "isochoric_heat_capacity_MJ_per_m3_K": 1.09, "heat_carriers": {"median_free_path_nm": 6.8, "median_speed_km_per_s": 1.6, "median_lifetime_ps": 4.0, "percent_of_heat_capacity_that_carries_half_the_heat": 1.5}, "frequency_below_which_heat_is_carried_cm-1": {"50%": 24, "90%": 70}, "percent_of_heat_by_frequency_cm-1": {"0 to 50": 83, "50 to 100": 9, "100 to 150": 1, "150 to 200": 1, "200 to 250": 0, "250 to 300": 1, "over 300": 5}, "percent_of_heat_by_branch": {"1": 21, "2": 26, "3": 19, "4": 6, "5": 4, "6": 2, "7 to 36": 22}, "modes_that_carry_the_most_heat": [{"branch": 3, "at": "q = (0, 1/11, 0)", "equivalent_wavevectors": 2, "frequency_cm-1": 13, "speed_km_per_s": 3.1, "lifetime_ps": 26, "percent_of_heat": 2.5}, {"branch": 3, "at": "q = (1/5, 1/11, −1/7)", "equivalent_wavevectors": 4, "frequency_cm-1": 16, "speed_km_per_s": 2.4, "lifetime_ps": 21, "percent_of_heat": 2.5}, {"branch": 2, "at": "q = (1/5, 1/11, 0)", "equivalent_wavevectors": 4, "frequency_cm-1": 13, "speed_km_per_s": 2.4, "lifetime_ps": 13, "percent_of_heat": 1.7}, {"branch": 3, "at": "q = (1/5, 0, −1/7)", "equivalent_wavevectors": 2, "frequency_cm-1": 14, "speed_km_per_s": 2.7, "lifetime_ps": 15, "percent_of_heat": 1.4}, {"branch": 2, "at": "q = (1/5, 0, 0)", "equivalent_wavevectors": 2, "frequency_cm-1": 8, "speed_km_per_s": 1.9, "lifetime_ps": 29, "percent_of_heat": 1.4}, {"branch": 2, "at": "q = (2/5, 1/11, −1/7)", "equivalent_wavevectors": 4, "frequency_cm-1": 15, "speed_km_per_s": 2.3, "lifetime_ps": 14, "percent_of_heat": 1.4}, {"branch": 1, "at": "q = (1/5, 1/11, 0)", "equivalent_wavevectors": 4, "frequency_cm-1": 9, "speed_km_per_s": 1.7, "lifetime_ps": 19, "percent_of_heat": 1.2}, {"branch": 3, "at": "q = (0, 0, 1/7)", "equivalent_wavevectors": 2, "frequency_cm-1": 19, "speed_km_per_s": 3.2, "lifetime_ps": 8.7, "percent_of_heat": 1.2}], "heat_capacity_weighted_anharmonic_linewidth_percent_of_frequency": 7.1, "cubic_forces_at_classical_thermal_displacements_percent_of_harmonic": 22, "four_phonon_percent_of_heat_carrying_phonons_scattering": 28, "tunnelling_percent_of_conductivity": 25}, "structure": {"cell": {"a": 14.172, "b": 7.244, "c": 10.157, "beta": 124.76}, "sites": [["Cs", "4i", 0.0808, 0, 0.3609], ["Cs", "4i", 0.307, 0, 0.1848], ["Sn", "4i", 0.3787, 0, 0.811], ["S", "4g", 0, 0.25, 0], ["S", "4i", 0.1995, 0, 0.7726], ["S", "4i", 0.3862, 0, 0.5869]], "relaxed_in": "r²SCAN+rVV10", "starting_structure": "a calculated one, made by putting other elements into a structure from the Materials Project or the Crystallography Open Database and relaxing it with the learned potential PET-OMat"}, "ground_state": {"method": "r²SCAN+rVV10", "program": "dft", "energy_above_hull_meV_per_atom": 0, "magnetic_order": "none"}, "notes_on_the_results": {"notes": ["The direction of the lowest principal value lies 26° from c.", "The conductivity would be 38% higher without four-phonon scattering, and 2% lower in the relaxation-time approximation.", "Our own correction for the longest sound waves, which phono3py's mesh samples poorly, gives 7% of the conductivity.", "The grains' walls are taken to scatter every phonon. The conductivity in grains includes 0.12 W/(m K) of tunnelling, which was calculated again with the walls' scattering added to the modes' widths. The values by axis within one grain include tunnelling.", "Tunnelling isn't calculated again for the mean values without four-phonon scattering and with one isotope of each element, but is held at 0.12 W/(m K).", "By the fitted force constants, the lowest optical mode at Γ is 21 cm⁻¹, moving the atoms mostly along b, with 57% of its kinetic energy on Cs (56% on Cs2) and 35% on S (21% on S2 and 14% on S1); and the lowest mode of the waves that double the cell, at q = (0, 0, 1/2), is 15 cm⁻¹, moving the atoms mostly along b, with 57% of its kinetic energy on Cs (45% on Cs2 and 13% on Cs1), 31% on S (18% on S2 and 11% on S1) and 12% on Sn. Under 40 cm⁻¹ the fit can be off by tens of cm⁻¹, and can hide a weak instability. A mode can be low because its atoms are heavy, so these shares needn't show which atom is held most loosely.", "At 300 K its phonons are strongly damped. Heat then also shifts their frequencies, which is left out, and can change the value by a third or more.", "A separate calculation of its harmonic spectrum, by frozen waves, found no imaginary mode at its own wavevectors."]}, "run_times": {"this_property": ["Drawing of randomly displaced supercells: 1 s on 4 vCPUs (AMD EPYC).", "r²SCAN+rVV10 single point, 122 runs: from 6 s (36 atoms, 4 k-points) to 63 s (60 atoms, 6 k-points) on 16 vCPUs, summing to 34 min.", "r²SCAN DFPT permittivity and Born charges with their ground state (12 atoms, 45 k-points, further k-points of its own for the field's response): 25 s on 16 vCPUs (Intel Xeon).", "phono3py and FourPhonon, phonon Boltzmann transport with three-phonon scattering and randomly sampled four-phonon processes, after a fit of force constants to given forces (12 atoms, 770 three-phonon q-points): 6.3 min on 16 vCPUs (Intel Xeon).", "Together these used 11 vCPU-hours."]}}